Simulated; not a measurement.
{"series": "Capture at the levels of Ir_Ge in rutile GeO₂", "what_changes": "the charge", "about": "These values are gathered from the members' own records, and the series may have further members that aren't given here. A pair of members is compared in the methods that have both. The methods disagree on it if two put it in opposite orders, each by more than any stated margin, and it's otherwise too close to tell if one is within that margin. Signs are counted likewise. A percentage is null where the mean size is within the margin. Agreement between methods doesn't show that they're right.", "quantities": [{"quantity": "the level above the valence band, in eV", "methods_and_checks": ["DFT, in supercells of 120 to 224 sites, with the screened hybrid HSE06, r²SCAN with 1/ε∞ of exact exchange (DD-r²SCAN), the middle-range hybrid HISS and plain r²SCAN. Each has its own band edges and its own curves, along the line between the two charges' minima. A small v is a vacancy. HSE06's levels passed their lab check, missing 55 measured ones, mostly in Si, Ge and GaN, by 0.13 eV on average (10% of the gap), while HISS's and r²SCAN's failed it. HSE06's differences within a host missed by 0.14 eV, nearly their own mean size, its only three in oxides were about 0.4 eV too shallow, and no gate oxide or silicon nitride was checked."], "members": [{"member": "(+1/0)", "HSE06": 1.45, "DD-r²SCAN": 1.93, "HISS": 1.81, "r²SCAN": 0.85}, {"member": "(0/-1)", "HSE06": 2.79, "DD-r²SCAN": 3.34, "HISS": 3.3, "r²SCAN": 2.12}], "agreement": {"margin": 0.03, "all methods": {"on_each_member's_sign": {"agree": 2, "disagree": 0}, "on_each_pair's_order": {"disagree": 0}}, "DD-r²SCAN against HSE06": {"on_each_member's_sign": {"agree": 2, "disagree": 0}, "on_each_pair's_order": {"disagree": 0}, "mean_difference": 0.515, "mean_absolute_difference_as_percent_of_the_mean_size": 24.3, "mean_absolute_difference_in_changes_between_members_as_percent_of_their_mean_size": 5.2}, "HISS against HSE06": {"on_each_member's_sign": {"agree": 2, "disagree": 0}, "on_each_pair's_order": {"disagree": 0}, "mean_difference": 0.435, "mean_absolute_difference_as_percent_of_the_mean_size": 20.5, "mean_absolute_difference_in_changes_between_members_as_percent_of_their_mean_size": 11.2}, "r²SCAN against HSE06": {"on_each_member's_sign": {"agree": 2, "disagree": 0}, "on_each_pair's_order": {"disagree": 0}, "mean_difference": -0.635, "mean_absolute_difference_as_percent_of_the_mean_size": 30.0, "mean_absolute_difference_in_changes_between_members_as_percent_of_their_mean_size": 5.2}}}, {"quantity": "the mean of the two charges' relaxation energies, in eV", "methods_and_checks": ["DFT, in supercells of 120 to 224 sites, with the screened hybrid HSE06, r²SCAN with 1/ε∞ of exact exchange (DD-r²SCAN), the middle-range hybrid HISS and plain r²SCAN. Each has its own band edges and its own curves, along the line between the two charges' minima. A small v is a vacancy. These missed their lab check: 20 in HSE06, mostly in GaN, were too large by 0.17 eV on average (53% of their mean), as an offset and not a factor, though changes within a host were good to 28%."], "members": [{"member": "(+1/0)", "HSE06": 0.73, "DD-r²SCAN": 0.76, "HISS": 0.8, "r²SCAN": 0.66}, {"member": "(0/-1)", "DD-r²SCAN": 0.79, "HISS": 0.82, "r²SCAN": 0.7}]}, {"quantity": "the classical barrier to capturing an electron, in eV, where the level is in the gap and the curves give one under 2.5", "methods_and_checks": ["DFT, in supercells of 120 to 224 sites, with the screened hybrid HSE06, r²SCAN with 1/ε∞ of exact exchange (DD-r²SCAN), the middle-range hybrid HISS and plain r²SCAN. Each has its own band edges and its own curves, along the line between the two charges' minima. A small v is a vacancy. These missed their lab check: half of 16 in HSE06 were 0.12 to 2.3 eV where the measured activation energy is under 0.09, so a high one doesn't show that the real capture is slow."], "members": [{"member": "(+1/0)"}, {"member": "(0/-1)", "HSE06": 0.02, "r²SCAN": 0.03}]}, {"quantity": "the classical barrier to capturing a hole, in eV, where the level is in the gap and the curves give one under 2.5", "methods_and_checks": ["DFT, in supercells of 120 to 224 sites, with the screened hybrid HSE06, r²SCAN with 1/ε∞ of exact exchange (DD-r²SCAN), the middle-range hybrid HISS and plain r²SCAN. Each has its own band edges and its own curves, along the line between the two charges' minima. A small v is a vacancy. These missed their lab check: half of 16 in HSE06 were 0.12 to 2.3 eV where the measured activation energy is under 0.09, so a high one doesn't show that the real capture is slow."], "members": [{"member": "(+1/0)", "r²SCAN": 0.01}, {"member": "(0/-1)"}]}]}